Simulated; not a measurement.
{"formula": "Zn2OS", "space_group": "I-42d", "property": "point defect", "of": {"defect": "O on S's site"}, "method": {"name": "r²SCAN supercell at one k-point, searched from several starting structures in PBEsol, corrected for its size, and set against HSE06's band edges", "program": "VASP 6.6.1, with our DFT code for the band edges and the permittivity, and pydefect 0.10.1 for the correction"}, "notes": ["Charges from +2 to −2 were calculated, in a supercell of 64 atoms whose images lie 9.9 Å apart. There, at one mean-value k-point, away from Γ, VASP relaxed 16 defect structures with PBEsol, and then, with r²SCAN, the best at each charge that the defect held. A relaxation stops, often at its first step in the second functional, once it is predicted to gain under 4 meV more in the first or 8 meV in the second, and that gain is counted. One that runs out of steps may have up to 50 meV left. The size correction (after Kumagai and Oba) uses a static permittivity of 9.4 to 9.7 by axis.", "An electron that might trap itself beside it wasn't sought. Only the nearest neighbours are listed, so longer bonds may be left out. HSE06 often makes so wide a gap too narrow, by a few tenths of an eV or, in the widest, by over 2 eV, so levels may lie further from one edge or both than is given, and one just inside the true gap may be missed. The edges' error also passes into the formation energies of charged states, and of those with a shallow or localised carrier.", "The remaining notes are on the crystal's structure and ground state.", "The gap of an oxide of Zn, Cd, In or tetravalent Sn in r²SCAN is often half the real one."], "caution": "Some of these results are doubtful; see the notes after them.", "structure": {"cell": {"a": 4.958, "c": 9.901}, "sites": [["Zn", "8d", 0.1943, 0.25, 0.125], ["O", "4a", 0, 0, 0], ["S", "4b", 0, 0, 0.5]], "relaxed_in": "r²SCAN", "starting_structure": "a calculated one from the Open Quantum Materials Database"}, "values": {"host_band_gap_eV": 2.56, "stable_charges": [0], "transition_levels": [], "formation_energy_with_fermi_level_at_valence_band_top_eV": {"0": 0.2}, "formation_energy_with_fermi_level_in_mid_gap_eV": 0.2, "growth_for_these_energies": {"favours_the_defect": "most", "chemical_potentials_from_elements_at_0_K_eV": {"O": -1.86, "S": -0.55}, "in_equilibrium_with": ["the phases into which the crystal would decompose, in its place", "solid ZnO from the Materials Project", "solid ZnS from the Materials Project"]}}, "ground_state": {"method": "r²SCAN", "program": "our DFT code", "energy_above_hull_meV_per_atom": 65, "magnetic_order": "none"}, "notes_on_the_results": {"notes": ["Aligned by the mean electrostatic potential, HSE06's valence-band top lies 0.57 eV below r²SCAN's, and its conduction-band bottom 0.26 eV above r²SCAN's, whose gap is 1.73 eV with the supercell's settings. Unless it is said below, a deep level stays put while those edges move, so its depth changes by that edge's shift.", "The defect is neutral at every Fermi level, with no level in the gap.", "At a charge of 0, it has 4 Zn at 2.05 Å, where S had 4 Zn at 2.32 Å.", "These energies put the crystal 65 meV per atom above its competing phases of other formulas, so it is taken as level with them, which narrows the chemical potentials' range or fixes them.", "With the Fermi level at the valence-band top, the formation energy is 2.42 eV at a charge of +2. By these runs that charge is never stable, and in a larger cell the defect may not keep it.", "O₂ is taken as no richer than at 1000 K and 1 bar, and all else is at 0 K. No growth is in equilibrium with so unstable a crystal. Its own atoms' chemical potentials are on average 0.07 eV higher than those that are used, and one element's may be many times that, which would shift the formation energies, but not the levels."], "on_the_method": {"known_error": "This sort of defect wasn't checked systematically, but donors' levels deeper than 0.1 eV were 0.4 eV from measured ones on average, and anion vacancies' 0.6 eV; formation energies were 0.5 eV off for Schottky and Frenkel pairs, nearly all in halides, and a like calculation of neutral oxygen vacancies was 0.8 eV off."}}, "run_times": {"this_property": ["Our DFT code, r²SCAN single point (8 atoms, 75 k-points): 6 s on 4 vCPUs (Intel Xeon).", "Our DFT code, HSE06 single point with band energies (8 atoms, 75 k-points, bands at 1 k-point): 17 s on 16 vCPUs (AMD EPYC).", "Our DFT code, r²SCAN single point with band energies (8 atoms, 147 k-points, bands at 4 k-points): 8 s on 4 vCPUs (AMD EPYC).", "Our DFT code, r²SCAN DFPT Γ-point phonons, permittivity and Born charges with their ground state (8 atoms, 128 k-points, 432-point k-mesh for the density and further k-points of its own for the field's response): 28 s on 16 vCPUs (AMD EPYC).", "pydefect, finite-size charge corrections, 13 runs: 2 s each on 4 vCPUs, summing to 26 s.", "Its runs, timed or not, include those on the perfect crystal, and any on an element, but not those behind its hull of competing phases."]}}